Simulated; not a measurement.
{"formula": "Ba2InSbO6", "space_group": "Fm-3m", "property": "infrared spectrum", "method": {"name": "r²SCAN, from the harmonic vibrations at Γ and the Born charges", "program": "dft", "known_error": "In our tests of r²SCAN on 200 measured infrared and Raman lines of 41 crystals, half of the frequencies were within 1.6% and nine in ten within 7%, soft ones worst, but no intensity was compared with a measurement."}, "notes": ["By symmetry, the optical modes are A1g + Eg + 2T2g, seen in Raman spectra alone; 4T1u, seen in infrared spectra alone; and T1g + T2u, seen in neither.", "The lines are at their harmonic, transverse frequencies. Stability away from Γ wasn't calculated. Intensities are areas, averaged over directions and for a mole of the formula as it's written. A relative one has the largest as 100, and is null where symmetry forbids the line. Only the main shares of the kinetic energy are given. A line with no motion named may still stretch bonds.", "The values leave out spin–orbit coupling.", "The remaining notes are on the crystal's structure and ground state.", "The gap of an oxide of Zn, Cd, In or tetravalent Sn in r²SCAN is often half the real one."], "structure": {"cell": {"a": 8.291}, "sites": [["Ba", "8c", 0.25, 0.25, 0.25], ["In", "4a", 0, 0, 0], ["Sb", "4b", 0.5, 0.5, 0.5], ["O", "24e", 0.26, 0, 0]], "relaxed_in": "r²SCAN", "starting_structure": "a calculated one from the Materials Cloud three-dimensional crystals database, as copied in the data set Massive Atomic Diversity"}, "values": {"infrared_active_lines": 4, "strongest_line_cm-1": 624, "its_intensity_km_per_mol": 3158, "total_intensity_km_per_mol": 7706, "highest_polar_longitudinal_frequency_cm-1": 715, "lines": [{"frequency_cm-1": 59, "symmetry": "T1g", "relative_intensity": null, "raman_active": false, "kinetic_energy": "O 100%"}, {"frequency_cm-1": 114, "symmetry": "T2g", "relative_intensity": null, "raman_active": true, "kinetic_energy": "Ba 100%"}, {"frequency_cm-1": 127, "symmetry": "T1u", "relative_intensity": 23, "raman_active": false, "kinetic_energy": "Ba 55%, O 16%, Sb 16%"}, {"frequency_cm-1": 211, "symmetry": "T1u", "relative_intensity": 67, "raman_active": false, "kinetic_energy": "In 59%, O 37%"}, {"frequency_cm-1": 232, "symmetry": "T2u", "relative_intensity": null, "raman_active": false, "kinetic_energy": "O 100%"}, {"frequency_cm-1": 307, "symmetry": "T1u", "relative_intensity": 55, "raman_active": false, "kinetic_energy": "Sb 54%, O 38%"}, {"frequency_cm-1": 352, "symmetry": "T2g", "relative_intensity": null, "raman_active": true, "kinetic_energy": "O 100%"}, {"frequency_cm-1": 493, "symmetry": "Eg", "relative_intensity": null, "raman_active": true, "kinetic_energy": "O 100%", "motion": "stretches Sb–O"}, {"frequency_cm-1": 624, "symmetry": "T1u", "relative_intensity": 100, "raman_active": false, "kinetic_energy": "O 93%", "motion": "stretches Sb–O"}, {"frequency_cm-1": 750, "symmetry": "A1g", "relative_intensity": null, "raman_active": true, "kinetic_energy": "O 100%", "motion": "stretches Sb–O"}]}, "ground_state": {"method": "r²SCAN", "program": "dft", "energy_above_hull_meV_per_atom": 0, "magnetic_order": "none"}, "notes_on_the_results": {"notes": ["The Born charges, as means over directions and each element's atoms, are 2.74 for Ba, 3.76 for In, 4.82 for Sb and −2.34 for O. A flat surface's strongest phonon polariton, at which the permittivity is −1, lies at 695 cm⁻¹."]}, "run_times": {"this_property": ["r²SCAN DFPT Γ-point phonons, permittivity and Born charges with their ground state (10 atoms, 5×5×5 k-mesh, 6×6×6 k-mesh for the field's response in a reduced basis): 2.7 min on 4 vCPUs (AMD EPYC 9R45)."]}}